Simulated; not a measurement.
{"formula": "NiAuSn4", "space_group": "P2_1/c", "property": "optical response and colour of a metal", "method": {"name": "r²SCAN", "program": "dft", "known_error": "In our tests on 21 metals, its reflectance near 633 nm missed the measured one by 4 percentage points in the median, but by 19 to 28 in copper, TiN and AuAl₂, and in an earlier test by 38 in VN."}, "notes": ["The spectrum is that of independent particles, without local fields or spin–orbit coupling. The free electrons' damping isn't calculated, but taken as 0.1 eV. The transitions between bands are smeared by 0.1 eV, and their lifetimes, which would smooth peaks and dips, are left out.", "A reflectance is a flat surface's at normal incidence, and the colour is that of its mirror reflection in daylight. They and ε are means over polarisations. The film is free-standing and has that mean ε, and the sunlight is AM1.5G. The sphere is far smaller than the wavelength, and a value for a range is a mean over photon energy.", "The lowest plasmon is taken as the first energy at which ε₁ rises through zero with an ε₂ under 2, or under 5 if that zero is sharp. The strongest peak of energy loss can lie far higher. Over 8 eV ε₁ often grazes zero, so the plasmon can be many eV wide, and another zero could have counted. Its energy hasn't been tested against measurement.", "The remaining notes are on the crystal's structure and ground state.", "r²SCAN puts grey tin, the reference for Sn, about 0.1 eV per atom too far below white tin, the metal (against the real difference in Mehl et al., arXiv:2010.07168). So a metal's formation energy can be about 0.1 eV too high for each Sn atom, as our fit to measured intermetallics also finds, with a wide scatter. That changes its energy above the hull only where elemental Sn is a competing phase."], "structure": {"cell": {"a": 6.503, "b": 6.537, "c": 6.615, "beta": 97.33}, "sites": [["Ni", "2a", 0, 0, 0], ["Au", "2d", 0.5, 0, 0.5], ["Sn", "4e", 0.0726, 0.1495, 0.6604], ["Sn", "4e", 0.3613, 0.6213, 0.6059]], "relaxed_in": "r²SCAN", "starting_structure": "a calculated one from the Alexandria database"}, "values": {"unscreened_plasma_energy_of_free_electrons_eV": 4.21, "least_unscreened_plasma_energy_over_polarisations_eV": 3.61, "polarisation_of_plasmon_and_onset": "in the direction in which the crystal conducts best", "lowest_plasmon_eV": 13.51, "interband_onset_eV": null, "reflectance_percent": {"450 nm": 69, "550 nm": 69, "633 nm": 71, "650 nm": 71}, "permittivity_at_633_nm": {"ε1": -14, "ε2": 33}, "interband_ε2": {"0.5 eV": 90, "0.75 eV": 85, "1 eV": 63, "1.25 eV": 48, "1.5 eV": 41, "2 eV": 31, "3 eV": 14, "5 eV": 4.9}, "plasmonic_quality_−ε1/ε2_at_633_nm": 0.44, "colour_CIELAB": {"L*": 87, "a*": 0, "b*": 1, "C*": 1}, "sunlight_absorbed_by_an_opaque_piece_percent": 29, "daylight_through_a_10_nm_film_percent": 14, "width_of_hyperbolic_range_eV": 0.0, "absorption_of_a_small_sphere_in_water_um2_per_um3": {"400 to 700 nm": 10, "700 to 1350 nm": 2.9}, "mean_interband_ε2_from_800_to_2500_nm": 64}, "ground_state": {"method": "r²SCAN", "program": "dft", "energy_above_hull_meV_per_atom": 89, "magnetic_order": "none"}, "notes_on_the_results": {"notes": ["The free electrons' plasma energy is 4.21 eV (5.0 at 3° from c, 3.9 along b and 3.6 nearly perpendicular to the bc plane). The plasmon is given for light polarised in the direction in which the crystal conducts best. With the transitions between bands, the lowest plasmon lies at 13.51 eV, where that polarisation's ε₁ rises through zero and ε₂, with the free electrons' part, is 0.71.", "For light polarised in the direction in which the crystal conducts best, the ε₂ of the transitions between bands is already over 1 at 0.3 eV, the lowest energy that is looked at, so no onset is given. A clear window, in which it stays under 1 just above the plasmon, is looked for only where the plasmon lies under 5 eV.", "At 633 nm, depending on the polarisation, the reflectance runs from 69 to 75%, a contrast of 6 points.", "The absorption of a small sphere of it in water has no strong, clear peak between 0.5 and 5 eV, but rises to 100 μm² per μm³ by 5 eV. The sphere's plasmon needs ε₁ near −3.5 and a small ε₂.", "From 0.91 eV to 1.85 eV, ε₁ is negative for one polarisation and positive for another, and that is the widest of several such stretches. But to count as hyperbolic it has to be larger in size than ε₂ in both, and no such range is 0.05 eV wide. Within that stretch it comes nearest at 1.60 eV, where ε is −26 + 48i along b and 12 + 37i at 3° from a."]}, "run_times": {"this_property": ["r²SCAN single point with independent-particle optics (12 atoms, 224 k-points, 183 bands, k·p interpolation between the k-points): 82 s on 16 vCPUs (Intel Xeon)."]}}